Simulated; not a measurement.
{"formula": "Mg2AgAu4In", "space_group": "R-3m", "property": "optical response and colour of a metal", "method": {"name": "r²SCAN", "program": "dft", "known_error": "In our tests on 21 metals, its reflectance near 633 nm missed the measured one by 4 percentage points in the median, but by 19 to 28 in copper, TiN and AuAl₂, and in an earlier test by 38 in VN."}, "notes": ["The spectrum is that of independent particles, without local fields or spin–orbit coupling. The free electrons' damping isn't calculated, but taken as 0.1 eV. The transitions between bands are smeared by 0.1 eV, and their lifetimes, which would smooth peaks and dips, are left out.", "A reflectance is a flat surface's at normal incidence, and the colour is that of its mirror reflection in daylight. They and ε are means over polarisations. The film is free-standing and has that mean ε, and the sunlight is AM1.5G. The sphere is far smaller than the wavelength, and a value for a range is a mean over photon energy.", "r²SCAN puts the filled d bands of Au too high, so any transitions from them begin too low, in a true metal by some tenths of an eV.", "The lowest plasmon is taken as the first energy at which ε₁ rises through zero with an ε₂ under 2, or under 5 if that zero is sharp."], "values": {"unscreened_plasma_energy_of_free_electrons_eV": 7.61, "least_unscreened_plasma_energy_over_polarisations_eV": 7.2, "polarisation_of_plasmon_and_onset": "none, as they are those of the mean ε", "lowest_plasmon_eV": null, "interband_onset_eV": null, "reflectance_percent": {"450 nm": 82, "550 nm": 83, "633 nm": 78, "650 nm": 77}, "permittivity_at_633_nm": {"ε1": -25, "ε2": 22}, "interband_ε2": {"0.5 eV": 91, "0.75 eV": 50, "1 eV": 32, "1.25 eV": 20, "1.5 eV": 22, "2 eV": 20, "3 eV": 3.8, "5 eV": 3.2}, "plasmonic_quality_−ε1/ε2_at_633_nm": 1.1, "colour_CIELAB": {"L*": 93, "a*": -2, "b*": 0, "C*": 2}, "sunlight_absorbed_by_an_opaque_piece_percent": 18, "daylight_through_a_10_nm_film_percent": 20, "width_of_hyperbolic_range_eV": 0.0, "absorption_of_a_small_sphere_in_water_um2_per_um3": {"400 to 700 nm": 10, "700 to 1350 nm": 2.7}, "mean_interband_ε2_from_800_to_2500_nm": 38}, "structure": {"cell": {"a": 4.663, "c": 22.957}, "sites": [["Mg", "6c", 0, 0, 0.2538], ["Ag", "3a", 0, 0, 0], ["Au", "6c", 0, 0, 0.1248], ["Au", "6c", 0, 0, 0.3755], ["In", "3b", 0, 0, 0.5]], "relaxed_in": "r²SCAN", "starting_structure": "a calculated one from the Alexandria database"}, "ground_state": {"method": "r²SCAN", "program": "dft", "energy_above_hull_meV_per_atom": 20, "magnetic_order": "none"}, "notes_on_the_results": {"notes": ["The free electrons' plasma energy is 7.61 eV (7.8 across c and 7.2 along c). The mean ε₁ first rises through zero at 7.30 eV, but with an ε₂ of 2.7 that is too damped to count as a plasmon. With such a loss a zero counts only if its width is under a fifth of its energy, and this one's width is more than that energy. The mean ε has no plasmon up to 21 eV.", "Up to 8 eV, the mean ε₂ of the transitions between bands has a local peak of 25 at 1.7 eV. It is already over 1 at 0.3 eV, the lowest energy that is looked at, so no onset is given.", "Between 0.5 and 5 eV, a small sphere of it in water absorbs with its most prominent peak at 4.27 eV, where its cross-section for each volume is 128 μm² per μm³ and ε is −2.6 + 3.3i. The sphere's plasmon needs ε₁ near −3.5 and a small ε₂.", "From 7.20 eV to 7.54 eV, ε₁ is negative for one polarisation and positive for another. But to count as hyperbolic it has to be larger in size than ε₂ in both, and no such range is 0.05 eV wide. Within that stretch it comes nearest at 7.36 eV, where ε is 0.10 + 2.7i across c and −0.09 + 2.6i along c."]}, "run_times": {"this_property": ["r²SCAN single point with independent-particle optics (8 atoms, 500 k-points, 109 bands, k·p interpolation between the k-points): 69 s on 4 vCPUs (AMD EPYC)."]}}